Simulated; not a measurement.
{"film": "amorphous In–Ga oxide (In:Ga = 1:1)", "defect": "an oxygen vacancy", "method": "Plane-wave PAW DFT in VASP 6.6.1, with the potentials In_d, Ga_d_GW, Zn, O and H, at 450 eV, in a periodic amorphous cell of about 72 metal atoms, made self-consistent at the one k-point (¼, ¼, ¼). Each run begins with a rough one in PBEsol, which in a charged cell gives a BRMIX warning, as it starts from neutral atoms. Every run is a single point at a structure that r²SCAN relaxed in our DFT code, in a cell that a learned potential had quenched. A defect's structure is a minimum from a search about one site. It needn't be the lowest there, nor its charge the stable one. The cell has one defect for about 100 O, and a uniform background cancels any charge. Its O are matched to the perfect film's by the least movement, which also names any vacant site, and a distance from the defect is from the nearest of that site and its H. r²SCAN and LAK are meta-GGAs, and HSE06 is a screened hybrid. A quadrupole coupling, as NMR sees it, is C_Q = eQV_zz/h, where V_zz is the largest principal value in size of the electric field gradient at the nucleus, with the atoms at rest and no spin. η is that tensor's asymmetry, from 0 to 1, and near 1 the sign of C_Q means little. Q is 2.85783 for ²H, −25.58 for ¹⁷O, 772 for ¹¹⁵In, 107 for ⁷¹Ga and 122 for ⁶⁷Zn, in mb (Pyykkö, Mol. Phys. 116, 1328, 2018), the last good to 8%. The cores are frozen, so their polarisation is left out. The atoms described are any H, any hydroxyl's O, the nearest metal to any H on metal and, where electrons are trapped, the nearby metal or pair of metals whose spheres gain most s electrons in r²SCAN. Beside an H, those must also match the metals that hold the electrons in our DFT code. If that leaves no O or no metal, the most changed one is added, which is that within 4 Å whose 1s level the defect moves most, up or down. In, Ga and Zn count as bonded to O within 2.65, 2.35 and 2.5 Å, and to H within 2.45, 2.2 and 2.25, and H to O within 1.3.", "film's_making": "The film is modelled by 8 cubic, periodic and stoichiometric cells of 180 atoms, with no surface and no hydrogen of their own. A learned potential cooled each from a melt, at 10 K/ps from 1,900 to 700 K, at no pressure. r²SCAN relaxed the cells to zero pressure, though a cube keeps a shear stress of about 1 GPa, and aged them: it put a vacancy (neutral, and +2) or a proton at each O, or a hydride beside each metal atom, relaxed, undid that and relaxed again, and kept any form that was over 0.04 eV lower with no O–O or metal–metal bond. A wider search can still find lower ones. A sputtered or ALD film isn't made so, and its structure may differ.", "known_errors": "Against PySCF's r²SCAN with all electrons in 11 small molecules, the gradients at In, Ga and Zn were on average 10 to 12% too small with the usual potentials, and 2 to 4% with semicore ones, which free the next s and p shells. With either they were about 4% too small at O, and 3% too large at H. In four cells of amorphous InGaZnO₄, semicore potentials raised In's by 10%, Ga's by 9% and Zn's by 4%. No value here is corrected for that. In five defects' cells with the usual potentials, a cutoff of 600 eV or four k-points moved an element's in r²SCAN by under 1% on average. No larger cell was tried, and no second code has repeated a film.", "lab_check": "Against seven measured couplings of Zn, Ga and O in crystalline oxides and hydroxides, r²SCAN's median miss was 20%, which misses our bar of 15%, LAK's 20% and HSE06's 18%. r²SCAN's were 20 to 26% too small at three Ga, 43% at the one Zn, and up to 17% too large at three O. With semicore potentials, which we tried afterwards, its median miss was 18%. We found none at In or H, or in a film.", "series": "Quadrupole couplings: oxygen vacancies in amorphous In–Ga oxide (In:Ga = 1:1)", "cell": {"name": "cell 7, site 133", "atoms_with_no_defect": "In36 Ga36 O108", "side_Å": 13.26, "film's_density_g/cm³": 6.02}, "charge": "0", "metals_about_the_vacant_site_in_the_perfect_film": "In3Ga", "atoms_within_4_Å_of_the_defect_or_described_below,_by_their_numbers_in_this_cell,_xyz_in_Å": "the vacant site: 0.00 0.00 0.00; In 28: 1.52 -0.22 -0.82; Ga 70: 0.25 0.31 1.80; In 34: -2.10 -0.78 0.06; O 89: -0.21 2.12 1.28; In 35: -0.34 2.44 -0.78; O 129: -2.16 1.28 -0.84; O 102: -1.53 -0.24 2.17; O 172: -1.50 -1.11 -1.93; O 177: 0.93 -1.50 2.09; O 169: 1.67 2.08 -1.02; O 145: 1.84 -2.29 -0.29; Ga 69: 0.46 -2.90 0.76; O 154: -1.33 -2.76 0.21; O 150: 1.56 0.08 -2.94; O 156: 3.59 0.10 -0.31; In 7: -1.83 0.54 -3.08; O 140: 1.00 0.90 3.45; O 115: -0.62 2.30 -3.00; In 17: -1.00 -3.09 -2.17", "about_this_form": ["In r²SCAN this form's highest filled level lies 0.3 to 0.7 eV under the conduction edge. "], "nuclei": [{"nucleus": "¹⁷O of atom 172", "is": "the most changed O within 4 Å", "neighbours_(and_how_many_O_each_metal_has)": "In at 2.04 Å (5 O), In at 2.06 Å (6 O), In at 2.10 Å (5 O)", "from_the_defect_Å": 2.69, "in_the_perfect_film": "In at 2.03 Å (5 O), In at 2.04 Å (6 O), In at 2.10 Å (6 O)", "moved_from_there_Å": 0.3, "in_the_perfect_film_in_r²SCAN": {"C_Q_MHz": 4.65, "η": 0.61}, "C_Q_MHz": {"r²SCAN": 4.28, "LAK": 3.78, "HSE06": 4.71}, "η": {"r²SCAN": 0.37, "LAK": 0.38, "HSE06": 0.38}}, {"nucleus": "¹¹⁵In of atom 28", "is": "a metal with a share of the trapped electrons", "neighbours": "O at 2.15, 2.15, 2.16 and 2.32 Å; nearest metal Ga at 2.96 Å", "from_the_defect_Å": 1.74, "in_the_perfect_film": "O at 2.07, 2.10, 2.11, 2.12 and 2.28 Å; nearest metal Ga at 3.17 Å", "moved_from_there_Å": 0.38, "s_electrons_gained_in_r²SCAN": 0.12, "in_the_perfect_film_in_r²SCAN": {"C_Q_MHz": 159, "η": 0.81}, "C_Q_MHz": {"r²SCAN": 146, "LAK": 153, "HSE06": 161}, "η": {"r²SCAN": 0.45, "LAK": 0.54, "HSE06": 0.52}}, {"nucleus": "⁷¹Ga of atom 70", "is": "a metal with a share of the trapped electrons", "neighbours": "O at 1.90, 1.90, 1.93 and 1.95 Å; nearest metal In at 2.96 Å", "from_the_defect_Å": 1.85, "in_the_perfect_film": "O at 1.88, 1.90, 1.92, 1.93 and 1.97 Å; nearest metal Ga at 3.04 Å", "moved_from_there_Å": 0.17, "s_electrons_gained_in_r²SCAN": 0.06, "in_the_perfect_film_in_r²SCAN": {"C_Q_MHz": 12.7, "η": 0.32}, "C_Q_MHz": {"r²SCAN": -9.3, "LAK": -8.8, "HSE06": -9.8}, "η": {"r²SCAN": 0.63, "LAK": 0.77, "HSE06": 0.65}}], "other_atoms_within_4_Å": {"columns": "the atom (and its neighbours), its distance from the defect in Å, C_Q in MHz in the perfect film in r²SCAN, the same here in r²SCAN, LAK and HSE06, and η here in r²SCAN", "rows": ["In 34 (5 O, was 6 O) 2.25 -202 232 -226 -241 0.99", "O 89 (InGa2) 2.48 4.86 5.76 5.27 5.95 0.25", "In 35 (5 O, was 6 O) 2.58 133 174 171 182 0.65", "O 129 (In3Ga) 2.65 -1.98 2.33 2.17 2.46 0.84", "O 102 (InGa2, was In2Ga2) 2.67 3.48 4.05 3.71 4.25 0.94", "O 177 (InGa2) 2.73 5.71 5.84 5.52 6.12 0.53", "O 169 (In4) 2.86 -2.79 -3.16 -2.96 -3.47 0.21", "O 145 (In2Ga) 2.95 4.16 4.14 3.85 4.23 0.46", "Ga 69 (4 O) 3.04 22.2 -25.1 -25.2 -25.9 0.92", "O 154 (In3Ga) 3.07 -3.36 3.60 3.41 3.70 0.72", "O 150 (In3) 3.33 5.02 5.18 4.73 5.52 0.58", "O 156 (In2Ga) 3.60 4.39 4.62 4.20 4.90 0.79", "In 7 (5 O) 3.63 -131 -124 -124 -131 0.59", "O 140 (InGa2) 3.70 3.72 3.60 3.32 3.85 0.88", "O 115 (In4) 3.83 2.78 2.50 2.32 2.63 0.51", "In 17 (6 O) 3.91 260 249 248 260 0.30"]}, "run_times": ["r²SCAN ground state, with core levels and field gradients, in VASP, 2 runs (179 to 180 atoms): 586 to 663 s each on 16 vCPUs (AMD EPYC).", "LAK ground state, with core levels and field gradients, in VASP (179 atoms): 1,007 s on 16 vCPUs (AMD EPYC).", "HSE06 ground state, with core levels and field gradients, in VASP (179 atoms): 3,357 s on 16 vCPUs (AMD EPYC)."]}